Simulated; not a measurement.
{"material": "amorphous SiO₂/largely crystalline HfO₂ with an oxide layer of 50% Ag and 50% Y, at 10.9×10¹⁴ cations/cm²", "family": "thinner and thicker dipole layers between amorphous silica and largely crystalline hafnia", "design": {"dopant": "Ag", "codopant": "Y", "share": 50, "cations": 12}, "added_cations_1e14_per_cm2": {"Ag": 5.44, "Y": 5.44}, "method": "Learned potentials made this structure. NEP89 quenched the two films, and PET-MAD relaxed them, and then, with every mass set to 25 u, melted the middle of the stack at 5000 K, held it at 3200 K for 4.5 ps, cooled it to 1400 K in 9 ps and then to 100 K, and relaxed it. r²SCAN at 500 eV (PAW, Γ point, dipole correction) then relaxed it for up to 12 steps, towards 0.12 eV/Å. Atoms tagged 0 stayed where the potentials put them, and those tagged 2 moved as one body. The undoped stacks' and crystalline oxides' values were calculated beforehand in the DFT code, with the same PAW files. A threshold shift is the vacuum step of a blank, which is the same stack with a layer of HfO₂, less this stack's. The blank's layer has as many cations as this one. What HSE06 adds to the blank is taken from a blank with eight. No cell was tested for whether bonds still join the silica to the hafnia.", "check_against_measurements": "At this dose the method failed its check. With La, Al and Y, mean shifts from the blank were 0.37 V off, where predicting no shift gives 0.29, though the three came out in the measured order. From the stack with no layer, which wasn't the check's zero, they were 0.20 V off. The measured values were interpolated or scaled from other doses, and the other elements and quantities are unchecked at this one. No measured shift was compared for Ag. Measured with Y alone, in other stacks: −0.14 V for 0.1 nm of its oxide, and −0.22 V for 0.7 nm (Zheng et al., IEEE Transactions on Electron Devices, 2022).", "limits": "There is no silicon channel, gate metal or fixed charge, and the layer was put at the interface by hand. The potentials have no explicit long-range electrostatics. PET-MAD's energies favour large dipoles more than r²SCAN's do, so it probably exaggerates differences between layers. The slab's free faces can set its gap. The melt's height is fixed by an assumed volume for each oxide, which the added thickness mostly repeats.", "note": "This is one small glass. Its step scatters from glass to glass by 0.6 to 1.2 V, depending on the layer, so only the mean of many is a prediction. A state's shares are as the DFT code divides it among the atoms, and another division would give other shares.", "zero_of_the_shifts": "The blank only adds HfO₂ to HfO₂, which should shift nothing, yet its vacuum step lies 0.41 ± 0.05 V from that of the stack with no layer, for an unknown cause. So the zero of these shifts is unsure by about that much, and those from the blank were mostly more negative than the measured ones.", "threshold_shift_of_all_cells_V": {"mean": -1.019, "standard_error": 0.088, "cells": 117, "mean_from_the_stack_with_no_layer": -0.579}, "r2SCAN": {"vacuum_step_hafnia_less_silica_eV": -1.925, "slab_gap_eV": 2.484, "highest_filled_state_shares": {"Si": 0.02, "O": 0.38, "Hf": 0.0, "Ag": 0.6, "Y": 0.01}, "lowest_empty_state_shares": {"Si": 0.04, "O": 0.5, "Hf": 0.08, "Ag": 0.34, "Y": 0.03}, "threshold_shift_V": 0.421, "largest_force_left_eV_per_angstrom": 0.096, "dopants": {"Ag": {"effective_coordination_number": 4.37, "oxygen_bond_angstrom": 2.418, "share_of_its_oxygens_on_Si": 0.8, "share_of_its_oxygens_on_Hf": 0.4}, "Y": {"effective_coordination_number": 4.48, "oxygen_bond_angstrom": 2.227, "share_of_its_oxygens_on_Si": 0.66, "share_of_its_oxygens_on_Hf": 0.45}}, "Si_O_Si_bridges": 36, "oxygens_on_one_Si": 24, "O_O_bonds": 0}, "structure_from_the_learned_potentials": {"cell_angstrom": [10.5, 10.5, 30.0], "elements": "Si O Si O O O O O O Si O O Si O O O Si O O O Si O O O Si O O O O O Si O Si Si Si Si Si Si O O O O O Si Si O O O Si O O Si O Si Si O O Si O Si O O O O Si O O O O O Si O O Hf O O O O O O O O Hf Hf O Hf O O Hf O O O O O O O O O Hf Hf Hf Hf Hf Hf Hf O Hf O O O O O Hf Hf Hf Hf O O O Hf O O O Hf O O O Hf O O O O O Hf Hf O O O O Hf O Hf O O Ag O Y Y O O O Y O Y O O Ag O Ag Y Ag Ag O Y Ag O O O", "tags": "001010011000010001111111000001010000111000110110110101100110010001101110211221221112112121212112221212111221111211212211222211222212122112121221111111111111111111111111", "positions_angstrom": [[4.132, 8.754, 5.897], [2.688, 8.373, 5.196], [2.13, 10.134, 12.03], [7.721, 10.191, 6.259], [7.814, 8.671, 14.55], [3.812, 10.216, 6.505], [1.936, 1.716, 6.016], [2.865, 3.191, 10.166], [4.706, 6.132, 16.836], [5.612, 3.394, 6.609], [0.353, 2.418, 8.106], [10.269, 0.332, 6.612], [8.254, 7.881, 8.433], [1.692, 0.649, 13.228], [8.756, 3.938, 7.868], [3.432, 5.638, 8.316], [9.342, 2.672, 8.699], [2.348, 0.564, 10.703], [8.294, 4.188, 12.298], [9.43, 2.844, 10.32], [5.03, 9.662, 13.154], [7.863, 6.637, 12.779], [6.168, 4.812, 13.757], [1.255, 6.44, 9.851], [0.407, 1.832, 6.567], [3.043, 1.366, 8.285], [9.001, 9.326, 8.416], [4.945, 4.82, 6.186], [0.233, 7.231, 5.517], [6.077, 8.54, 12.594], [9.237, 6.753, 5.956], [3.633, 7.595, 9.874], [8.638, 3.799, 6.241], [2.546, 6.866, 8.941], [3.883, 5.871, 6.761], [1.753, 7.31, 6.043], [1.585, 9.416, 15.772], [5.628, 1.778, 11.653], [4.796, 1.525, 10.285], [9.83, 2.774, 5.74], [2.514, 5.866, 5.865], [5.71, 3.415, 8.214], [4.948, 4.573, 18.954], [5.676, 5.703, 18.104], [7.04, 8.724, 6.04], [1.164, 8.911, 11.721], [3.596, 9.459, 12.435], [8.46, 1.379, 8.221], [7.041, 5.28, 12.434], [7.164, 2.074, 11.274], [4.424, 7.41, 6.786], [7.683, 8.294, 13.005], [5.634, 8.903, 5.235], [8.671, 5.566, 17.186], [8.6, 2.668, 11.734], [9.16, 6.843, 7.578], [8.917, 5.226, 5.528], [3.178, 1.64, 9.865], [8.157, 7.352, 9.921], [3.354, 1.25, 6.717], [6.888, 8.104, 7.561], [2.255, 0.351, 16.204], [7.098, 3.296, 5.944], [4.581, 2.198, 6.205], [8.854, 0.055, 7.371], [5.602, 0.615, 12.723], [3.518, 4.847, 13.723], [1.863, 7.658, 7.662], [8.822, 8.937, 12.13], [4.72, 2.765, 14.932], [4.822, 3.852, 13.773], [8.114, 7.74, 5.293], [9.113, 1.521, 24.75], [0.775, 1.286, 18.096], [7.924, 8.546, 21.164], [6.304, 1.519, 24.8], [9.114, 5.023, 24.748], [0.195, 9.731, 14.983], [1.374, 3.27, 22.989], [3.87, 8.52, 24.751], [5.612, 0.563, 17.675], [7.682, 4.888, 21.142], [1.403, 8.776, 19.261], [10.408, 10.268, 24.377], [10.356, 1.991, 19.943], [1.498, 3.31, 20.602], [3.864, 1.526, 24.746], [10.342, 10.155, 18.784], [7.742, 1.521, 23.277], [7.938, 1.409, 21.146], [3.906, 6.769, 22.791], [5.406, 9.89, 20.128], [9.12, 8.522, 24.751], [4.916, 1.891, 20.445], [2.354, 0.16, 19.017], [3.862, 5.024, 24.752], [6.303, 5.019, 24.802], [3.899, 3.277, 22.791], [5.91, 8.934, 18.399], [5.158, 6.77, 24.377], [0.214, 1.343, 14.352], [2.493, 5.021, 23.275], [8.772, 3.221, 20.511], [0.749, 5.108, 18.142], [2.983, 7.203, 16.904], [6.624, 3.27, 22.988], [10.411, 6.77, 24.373], [0.88, 3.26, 14.368], [8.939, 6.303, 15.779], [2.663, 8.802, 20.935], [7.446, 2.956, 19.127], [9.15, 3.269, 22.794], [1.644, 5.026, 14.312], [3.653, 0.092, 20.634], [7.741, 5.021, 23.277], [6.478, 1.241, 19.354], [9.153, 10.269, 22.793], [1.055, 5.021, 24.798], [10.421, 8.391, 20.515], [9.08, 10.061, 20.536], [1.054, 1.519, 24.804], [6.311, 8.522, 24.803], [6.628, 10.269, 22.985], [5.154, 3.271, 24.375], [3.972, 8.639, 17.83], [9.353, 1.875, 12.923], [6.629, 6.772, 22.99], [5.161, 10.269, 24.375], [1.378, 10.271, 22.989], [3.904, 10.267, 22.794], [9.481, 6.504, 18.315], [9.154, 6.772, 22.791], [10.405, 4.656, 20.192], [2.497, 8.522, 23.277], [2.49, 1.521, 23.278], [2.401, 1.643, 21.231], [2.78, 4.722, 21.106], [1.38, 6.772, 22.983], [7.131, 5.272, 17.509], [10.404, 3.269, 24.377], [7.729, 10.195, 19.102], [7.746, 8.521, 23.278], [1.061, 8.519, 24.8], [1.926, 6.748, 18.703], [2.862, 7.05, 11.97], [4.916, 3.113, 12.274], [8.932, 6.728, 20.537], [4.75, 4.285, 9.845], [6.128, 5.324, 11.132], [1.653, 5.574, 16.307], [5.92, 6.984, 19.122], [4.393, 0.879, 15.94], [1.67, 3.297, 18.566], [9.15, 8.46, 16.2], [0.701, 5.968, 12.877], [2.574, 8.243, 15.195], [4.063, 6.873, 20.492], [9.65, 4.264, 17.268], [9.22, 4.566, 14.417], [10.141, 7.465, 11.276], [1.297, 4.476, 11.05], [5.816, 7.583, 10.097], [4.948, 9.718, 14.75], [5.118, 3.94, 20.945], [5.89, 7.611, 15.465], [10.366, 1.527, 16.394], [7.317, 8.387, 17.196], [1.102, 8.576, 17.13]]}, "structure_after_r2SCAN": {"cell_angstrom": [10.5, 10.5, 30.0], "elements": "Si O Si O O O O O O Si O O Si O O O Si O O O Si O O O Si O O O O O Si O Si Si Si Si Si Si O O O O O Si Si O O O Si O O Si O Si Si O O Si O Si O O O O Si O O O O O Si O O Hf O O O O O O O O Hf Hf O Hf O O Hf O O O O O O O O O Hf Hf Hf Hf Hf Hf Hf O Hf O O O O O Hf Hf Hf Hf O O O Hf O O O Hf O O O Hf O O O O O Hf Hf O O O O Hf O Hf O O Ag O Y Y O O O Y O Y O O Ag O Ag Y Ag Ag O Y Ag O O O", "tags": "001010011000010001111111000001010000111000110110110101100110010001101110211221221112112121212112221212111221111211212211222211222212122112121221111111111111111111111111", "positions_angstrom": [[4.132, 8.754, 5.897], [2.688, 8.373, 5.196], [2.131, 10.015, 11.851], [7.721, 10.191, 6.259], [7.678, 9.117, 14.242], [3.812, 10.216, 6.505], [1.936, 1.716, 6.016], [2.843, 3.154, 10.176], [4.342, 6.29, 16.514], [5.612, 3.394, 6.609], [0.353, 2.418, 8.106], [10.269, 0.332, 6.612], [8.254, 7.881, 8.433], [1.734, 0.515, 13.068], [8.756, 3.938, 7.868], [3.432, 5.638, 8.316], [9.342, 2.672, 8.699], [2.19, 0.494, 10.544], [8.103, 4.323, 12.148], [9.334, 2.892, 10.303], [4.999, 9.716, 12.972], [7.736, 6.87, 12.649], [6.065, 5.084, 13.64], [1.284, 6.357, 9.833], [0.407, 1.832, 6.567], [3.043, 1.366, 8.285], [9.001, 9.326, 8.416], [4.945, 4.82, 6.186], [0.233, 7.231, 5.517], [6.194, 8.954, 12.181], [9.237, 6.753, 5.956], [3.607, 7.651, 9.831], [8.638, 3.799, 6.241], [2.546, 6.866, 8.941], [3.883, 5.871, 6.761], [1.753, 7.31, 6.043], [1.304, 9.4, 15.414], [5.515, 1.856, 11.712], [4.71, 1.44, 10.38], [9.83, 2.774, 5.74], [2.514, 5.866, 5.865], [5.71, 3.415, 8.214], [4.541, 4.689, 18.553], [5.317, 5.82, 17.743], [7.04, 8.724, 6.04], [1.27, 8.7, 11.644], [3.671, 9.469, 12.104], [8.46, 1.379, 8.221], [6.944, 5.507, 12.284], [7.084, 2.011, 11.385], [4.424, 7.41, 6.786], [7.724, 8.57, 12.747], [5.634, 8.903, 5.235], [8.249, 5.832, 16.732], [8.482, 2.779, 11.696], [9.16, 6.843, 7.578], [8.917, 5.226, 5.528], [3.122, 1.597, 9.862], [8.165, 7.312, 9.902], [3.354, 1.25, 6.717], [6.888, 8.104, 7.561], [1.984, 0.349, 15.76], [7.098, 3.296, 5.944], [4.581, 2.198, 6.205], [8.854, 0.055, 7.371], [5.267, 0.86, 12.955], [3.444, 5.129, 13.43], [1.863, 7.658, 7.662], [8.977, 9.023, 11.916], [4.519, 3.06, 14.76], [4.728, 4.116, 13.602], [8.114, 7.74, 5.293], [8.454, 1.598, 24.317], [0.243, 1.299, 17.832], [7.256, 8.686, 20.739], [5.645, 1.595, 24.367], [8.455, 5.1, 24.314], [-0.063, 9.742, 14.623], [0.715, 3.347, 22.555], [3.21, 8.596, 24.318], [5.052, 0.584, 17.184], [7.012, 4.922, 20.708], [0.811, 8.744, 18.921], [9.749, 10.345, 23.944], [9.717, 1.915, 19.638], [0.84, 3.355, 20.256], [3.205, 1.603, 24.313], [9.727, 10.122, 18.3], [7.082, 1.597, 22.844], [7.236, 1.504, 20.714], [3.246, 6.846, 22.358], [4.862, 10.024, 19.7], [8.46, 8.598, 24.318], [4.277, 1.998, 19.927], [1.754, 0.15, 18.642], [3.202, 5.1, 24.318], [5.644, 5.096, 24.368], [3.24, 3.354, 22.358], [5.422, 9.028, 17.966], [4.499, 6.847, 23.944], [0.214, 1.319, 14.145], [1.833, 5.098, 22.842], [8.13, 3.28, 20.073], [0.243, 5.159, 17.788], [2.561, 7.205, 16.656], [5.965, 3.347, 22.554], [9.752, 6.847, 23.939], [1.203, 3.072, 14.264], [8.55, 6.707, 15.434], [2.059, 8.857, 20.572], [6.97, 2.969, 18.576], [8.491, 3.346, 22.36], [1.567, 4.93, 14.116], [3.08, 0.149, 20.206], [7.082, 5.097, 22.844], [5.87, 1.345, 18.863], [8.494, 10.345, 22.36], [0.395, 5.098, 24.365], [9.751, 8.458, 20.126], [8.481, 10.164, 20.1], [0.394, 1.596, 24.371], [5.651, 8.598, 24.369], [5.968, 10.346, 22.552], [4.494, 3.347, 23.942], [3.447, 8.572, 17.755], [9.335, 2.092, 12.872], [5.97, 6.848, 22.557], [4.502, 10.345, 23.942], [0.718, 10.347, 22.556], [3.244, 10.344, 22.361], [9.036, 6.59, 17.993], [8.494, 6.848, 22.358], [9.751, 4.632, 19.767], [1.837, 8.598, 22.844], [1.831, 1.598, 22.844], [1.79, 1.685, 20.806], [2.126, 4.774, 20.672], [0.721, 6.849, 22.55], [6.747, 5.396, 17.09], [9.745, 3.346, 23.944], [7.163, 10.308, 18.633], [7.086, 8.597, 22.845], [0.401, 8.596, 24.367], [1.368, 6.761, 18.403], [3.108, 6.966, 11.94], [4.911, 3.313, 12.142], [8.123, 6.84, 20.065], [4.696, 4.317, 9.799], [5.991, 5.538, 11.014], [1.36, 5.526, 16.057], [5.657, 7.056, 18.815], [4.083, 0.97, 15.288], [1.061, 3.3, 18.238], [8.758, 8.843, 16.02], [0.369, 5.68, 12.776], [2.279, 8.187, 14.916], [3.788, 7.131, 20.165], [9.217, 4.498, 16.649], [9.15, 4.661, 14.255], [10.152, 7.366, 11.192], [1.248, 4.374, 11.021], [5.785, 7.787, 9.983], [4.758, 9.518, 14.535], [4.421, 4.028, 20.521], [5.855, 7.376, 14.878], [10.01, 1.531, 16.061], [6.805, 8.42, 16.786], [0.742, 8.63, 16.784]]}, "run_times": ["melt and quench of 2 cells with the learned potential PET-MAD, 64 runs (168 atoms): 2,908 to 5,626 s each on 4 vCPUs (AMD EPYC, Intel Xeon).", "r²SCAN relaxation, 120 runs (168 atoms): 112 to 866 s each on 16 vCPUs (AMD EPYC, Intel Xeon).", "HSE06 single point, 4 runs (168 atoms): 666 to 1,757 s each on 16 vCPUs (AMD EPYC, Intel Xeon)."]}